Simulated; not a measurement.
{"formula": "WMo3Se8", "space_group": "P-6m2", "property": "dielectric response", "method": {"name": "r²SCAN perturbation theory for the field, and r²SCAN+rVV10 finite displacements for the vibrations, at 0 K", "program": "dft"}, "notes": ["In our tests on crystals that have gaps under 1.5 eV and no Pb or Bi, the electronic permittivity was up to 40% off.", "The indices and the reflectance, at normal incidence, hold well below the gap and above the vibrations, and the polarisability is by Clausius and Mossotti's relation. A single permittivity is a mean over directions, and the single index and the reflectance follow from the mean electronic permittivity. The principal indices are listed lowest first, and the birefringence is their spread.", "Tensors have x along a and y in the plane of a and b, and a Born tensor is that of the atom at its site's listed position, with a row for each direction of the field. An element's sites are numbered in the structure's order.", "The listed frequencies are harmonic, at Γ and transverse, with each degenerate set given once. Stability away from Γ wasn't calculated.", "The static permittivity is for a cell that keeps its shape, so it leaves out any part from a piezoelectric strain.", "The values leave out spin–orbit coupling."], "caution": "Some of these results are doubtful; see the notes after them.", "values": {"static_permittivity": 12.9, "electronic_permittivity": 12.6, "ionic_permittivity": 0.26, "refractive_index": 3.55, "principal_refractive_indices": [2.579, 3.945, 3.945], "birefringence": 1.365, "reflectance_below_the_gap": 0.314, "electronic_polarisability_Å3_per_formula_unit": 47.0, "static_permittivity_tensor": [[15.9, 0, 0], [0, 15.9, 0], [0, 0, 6.71]], "electronic_permittivity_tensor": [[15.6, 0, 0], [0, 15.6, 0], [0, 0, 6.65]], "born_charges_e": [{"site": "W", "mean": -0.93, "tensor": [[-1.08, 0, 0], [0, -1.08, 0], [0, 0, -0.64]]}, {"site": "Mo1", "mean": -1.33, "tensor": [[-1.62, 0, 0], [0, -1.62, 0], [0, 0, -0.76]]}, {"site": "Mo2", "mean": -1.33, "tensor": [[-1.62, 0, 0], [0, -1.62, 0], [0, 0, -0.75]]}, {"site": "Se1", "mean": 0.67, "tensor": [[0.81, 0, 0], [0, 0.81, 0], [0, 0, 0.39]]}, {"site": "Se2", "mean": 0.67, "tensor": [[0.81, 0, 0], [0, 0.81, 0], [0, 0, 0.38]]}, {"site": "Se3", "mean": 0.46, "tensor": [[0.54, 0, 0], [0, 0.54, 0], [0, 0, 0.3]]}, {"site": "Se4", "mean": 0.67, "tensor": [[0.81, 0, 0], [0, 0.81, 0], [0, 0, 0.38]]}], "infrared_active_frequencies_cm-1": [16, 24, 28, 42, 169, 246, 247, 287, 287, 309, 353, 355], "permittivity_that_each_adds": [0.0, 0.0, 0.0, 0.0, 0.0, 0.0, 0.03, 0.0, 0.21, 0.0, 0.01, 0.0], "other_optical_frequencies_cm-1": [18, 31, 168, 170, 175, 244, 247, 253, 287, 355], "highest_polar_longitudinal_frequency_cm-1": 355}, "structure": {"cell": {"a": 3.304, "c": 26.212}, "sites": [["W", "1a", 0, 0, 0], ["Mo", "1b", 0, 0, 0.5], ["Mo", "2h", "1/3", "2/3", 0.2502], ["Se", "2g", 0, 0, 0.187], ["Se", "2g", 0, 0, 0.3135], ["Se", "2h", "1/3", "2/3", 0.0635], ["Se", "2h", "1/3", "2/3", 0.4368]], "relaxed_in": "r²SCAN+rVV10", "starting_structure": "a calculated one from the Alexandria database"}, "ground_state": {"method": "r²SCAN+rVV10", "program": "dft", "energy_above_hull_meV_per_atom": 0, "magnetic_order": "none"}, "notes_on_the_results": {"notes": ["The least direct gap is only 1.37 eV in r²SCAN, whose gaps are usually too narrow, so the electronic permittivity and the figures that follow from it may be too large. In our tests r²SCAN's ε∞ was 7% above measurement in GaAs, but 29% in Cu₂O, whose band edge has d states.", "Of the 0.26 that the ions add to the mean permittivity, 0.21 comes from the vibration at 287 cm⁻¹ (kinetic energy 62% Mo and 38% Se) and 0.03 from that at 247 cm⁻¹ (54% Se and 46% W). The polar vibrations' mean frequency, weighted by what each adds and taken over inverse squares, is 284 cm⁻¹. That leaves out those under 247 cm⁻¹, which together add under 0.01.", "The lowest optical vibration's kinetic energy is 54% Se, 29% W and 17% Mo, and the highest one's 62% Mo and 38% Se.", "The lowest frequency is too near zero to tell whether the crystal would distort, since for such a vibration a real one under 20 cm⁻¹ can't be told from an imaginary one.", "The remaining notes are on the crystal's structure and ground state.", "The crystal's relaxation began in space group P3m1 with 12 atoms in the primitive cell, and ended within 0.03 Å of the higher symmetry of space group P-6m2.", "At its size, the gap in r²SCAN+rVV10 is typically 20 to 40% too narrow, by our tests, and can be under half the real one."], "on_the_method": {"known_error": "In our tests against measurements, in r²SCAN, electronic permittivities over 5, in transition metals' compounds, were typically 16% too high (12 crystals), and static ones under 20 in those compounds were 13% off (10, mostly measured at room temperature)."}}, "run_times": {"this_property": ["r²SCAN+rVV10 finite-difference Γ-point phonons with their ground state (12 atoms, 200 k-points): 2.3 min on 16 vCPUs (AMD EPYC).", "r²SCAN DFPT permittivity and Born charges with their ground state (12 atoms, 200 k-points, 200-point k-mesh for the density and further k-points of its own for the field's response): 31 s on 16 vCPUs (AMD EPYC).", "Together these used 45 vCPU-minutes."]}}